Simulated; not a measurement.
{"formula": "Ca2Cu7Ga3", "space_group": "P2/m", "property": "optical response and colour of a metal", "method": {"name": "r²SCAN", "program": "dft", "known_error": "In our tests on 21 metals, its reflectance near 633 nm missed the measured one by 4 percentage points in the median, but by 19 to 28 in copper, TiN and AuAl₂, and in an earlier test by 38 in VN."}, "notes": ["The spectrum is that of independent particles, without local fields or spin–orbit coupling. The free electrons' damping isn't calculated, but taken as 0.1 eV. The transitions between bands are smeared by 0.1 eV, and their lifetimes, which would smooth peaks and dips, are left out.", "A reflectance is a flat surface's at normal incidence, and the colour is that of its mirror reflection in daylight. They and ε are means over polarisations. The film is free-standing and has that mean ε, and the sunlight is AM1.5G. The sphere is far smaller than the wavelength, and a value for a range is a mean over photon energy.", "r²SCAN puts the filled d bands of Cu too high, so any transitions from them begin too low, in a true metal by some tenths of an eV.", "The lowest plasmon is taken as the first energy at which ε₁ rises through zero with an ε₂ under 2, or under 5 if that zero is sharp. The strongest peak of energy loss can lie far higher. Over 8 eV ε₁ often grazes zero, so the plasmon can be many eV wide, and another zero could have counted. Its energy hasn't been tested against measurement."], "values": {"unscreened_plasma_energy_of_free_electrons_eV": 6.17, "least_unscreened_plasma_energy_over_polarisations_eV": 5.08, "polarisation_of_plasmon_and_onset": "in the direction in which the crystal conducts best", "lowest_plasmon_eV": 12.86, "interband_onset_eV": null, "reflectance_percent": {"450 nm": 52, "550 nm": 61, "633 nm": 75, "650 nm": 77}, "permittivity_at_633_nm": {"ε1": -11, "ε2": 7.5}, "interband_ε2": {"0.5 eV": 82, "0.75 eV": 52, "1 eV": 27, "1.25 eV": 17, "1.5 eV": 11, "2 eV": 6.8, "3 eV": 7.2, "5 eV": 6.4}, "plasmonic_quality_−ε1/ε2_at_633_nm": 1.5, "colour_CIELAB": {"L*": 83, "a*": 6, "b*": 11, "C*": 12}, "sunlight_absorbed_by_an_opaque_piece_percent": 26, "daylight_through_a_10_nm_film_percent": 44, "width_of_hyperbolic_range_eV": 0.0, "absorption_of_a_small_sphere_in_water_um2_per_um3": {"400 to 700 nm": 30, "700 to 1350 nm": 2.6}, "mean_interband_ε2_from_800_to_2500_nm": 34}, "structure": {"cell": {"a": 5.162, "b": 4.066, "c": 8.887, "beta": 90.52}, "sites": [["Ca", "2m", 0.2487, 0, 0.2478], ["Cu", "1b", 0, 0.5, 0], ["Cu", "1e", 0.5, 0.5, 0], ["Cu", "1f", 0, 0.5, 0.5], ["Cu", "2m", 0.2486, 0, 0.5835], ["Cu", "2m", 0.2513, 0, 0.9177], ["Ga", "1h", 0.5, 0.5, 0.5], ["Ga", "2n", 0.2397, 0.5, 0.7553]], "relaxed_in": "r²SCAN", "starting_structure": "a guess, made by putting other elements into another crystal's structure, and relaxing or resizing it with learned potentials"}, "ground_state": {"method": "r²SCAN", "program": "dft", "energy_above_hull_meV_per_atom": 0, "magnetic_order": "none"}, "notes_on_the_results": {"notes": ["The free electrons' plasma energy is 6.17 eV (7.1 along b, 6.2 along c and 5.1 along a). The plasmon is given for light polarised in the direction in which the crystal conducts best. With the transitions between bands, the lowest plasmon lies at 12.86 eV, where that polarisation's ε₁ rises through zero and ε₂, with the free electrons' part, is 0.88.", "For light polarised in the direction in which the crystal conducts best, the ε₂ of the transitions between bands is already over 1 at 0.3 eV, the lowest energy that is looked at, so no onset is given. A clear window, in which it stays under 1 just above the plasmon, is looked for only where the plasmon lies under 5 eV.", "At 633 nm, depending on the polarisation, the reflectance runs from 72 to 78%, a contrast of 6 points.", "The absorption of a small sphere of it in water has no strong, clear peak between 0.5 and 5 eV, but rises to 78 μm² per μm³ by 5 eV. The sphere's plasmon needs ε₁ near −3.5 and a small ε₂.", "From 3.64 eV to 4.19 eV, ε₁ is negative for one polarisation and positive for another. But to count as hyperbolic it has to be larger in size than ε₂ in both, and no such range is 0.05 eV wide. Within that stretch it comes nearest at 4.00 eV, where ε is −1.5 + 5.5i along b and 0.60 + 7.1i at 33° from a."]}, "run_times": {"this_property": ["r²SCAN single point with independent-particle optics (12 atoms, 336 k-points, 168-point k-mesh for the optics, 165 bands, k·p interpolation between the k-points): 56 s on 16 vCPUs (AMD EPYC)."]}}